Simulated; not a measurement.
{"material": "amorphous SiO₂/largely crystalline HfO₂ with an oxide layer of 75% Ac and 25% Sr", "family": "dipole layers between amorphous silica and largely crystalline hafnia", "design": {"dopant": "Ac", "codopant": "Sr", "share": 25}, "added_cations_1e14_per_cm2": {"Ac": 5.44, "Sr": 1.81}, "method": "Learned potentials made this structure. NEP89 quenched the two films, and PET-MAD relaxed them, and then, with every mass set to 25 u, melted the middle of the stack at 5000 K, held it at 3200 K for 4.5 ps, cooled it to 1400 K in 9 ps and then to 100 K, and relaxed it. r²SCAN at 500 eV (PAW, Γ point, dipole correction) then relaxed it for up to 12 steps, towards 0.12 eV/Å. Atoms tagged 0 stayed where the potentials put them, and those tagged 2 moved as one body. The undoped stacks' and crystalline oxides' values were calculated beforehand in the DFT code, with the same PAW files. A threshold shift is the vacuum step of a blank, which is the same stack with a layer of HfO₂, less this stack's.", "check_against_measurements": "This method missed its check: for six elements, differences between mean shifts were 0.32 V off, where 0.25 was allowed and predicting no change gives 0.44. That supports a large change's direction, and not its size. The other quantities are unchecked. No measured shift was compared for Ac. Measured with Sr alone, in other stacks: the most negative of five caps of unknown dose (Kirsch et al., Applied Physics Letters, 2008), whose shifts were 0.25 to 0.6 V in size (Sivasubramani et al., VLSI Symposium 2007).", "limits": "There is no silicon channel, gate metal or fixed charge, and the layer was put at the interface by hand. The potentials have no explicit long-range electrostatics. PET-MAD's energies favour large dipoles more than r²SCAN's do, so it probably exaggerates differences between layers. The slab's free faces can set its gap. The melt's height is fixed by an assumed volume for each oxide, which the added thickness mostly repeats.", "note": "This is one small glass. Its step scatters from glass to glass by 0.6 to 1.2 V, depending on the layer, so only the mean of many is a prediction. A state's shares are as the DFT code divides it among the atoms, and another division would give other shares.", "zero_of_the_shifts": "The blank only adds HfO₂ to HfO₂, which should shift nothing, yet its vacuum step lies 0.26 ± 0.05 V from that of the stack with no layer, for an unknown cause. So the zero of these shifts is unsure by about that much, and those from the blank were mostly more negative than the measured ones.", "threshold_shift_of_all_cells_V": {"mean": -0.721, "standard_error": 0.079, "cells": 128, "mean_from_the_stack_with_no_layer": -0.456}, "r2SCAN": {"vacuum_step_hafnia_less_silica_eV": -1.323, "slab_gap_eV": 3.735, "highest_filled_state_shares": {"O": 0.94, "Si": 0.02, "Hf": 0.0, "Ac": 0.04, "Sr": 0.0}, "lowest_empty_state_shares": {"O": 0.42, "Si": 0.0, "Hf": 0.55, "Ac": 0.03, "Sr": 0.0}, "threshold_shift_V": 0.526, "largest_force_left_eV_per_angstrom": 0.127, "dopants": {"Ac": {"effective_coordination_number": 4.9, "oxygen_bond_angstrom": 2.482, "share_of_its_oxygens_on_Si": 0.39, "share_of_its_oxygens_on_Hf": 0.57}, "Sr": {"effective_coordination_number": 5.24, "oxygen_bond_angstrom": 2.523, "share_of_its_oxygens_on_Si": 0.6, "share_of_its_oxygens_on_Hf": 0.7}}, "Si_O_Si_bridges": 41, "oxygens_on_one_Si": 14, "O_O_bonds": 0}, "structure_from_the_learned_potentials": {"cell_angstrom": [10.5, 10.5, 30.0], "elements": "O Si O O Si O O O Si O O O Si Si O O Si O O Si Si Si O O O O O O O Si Si O O Si O Si Si O Si O O O O O O O Si O O Si O Si O Si O Si O O O Si O O O Si O O Si Si O O O O O O Hf O O Hf O Hf O Hf O O Hf O O O O O O Hf O O Hf Hf O O Hf O Hf O O O O O O Hf Hf Hf O Hf O Hf Hf O Hf O O O O Hf O O O Hf Hf O O Hf O O O Hf O O Hf O O O Hf O O O Ac Ac O Sr O O O O Sr O O O Ac Ac Ac O Ac O O", "tags": "1110100111100111100000000110110111001101000010001111101001101001000010112221222212112121221121211111221121111122211211221122122112221211122212211111111111111111111", "positions_angstrom": [[8.21, 9.279, 13.004], [0.466, 10.265, 11.158], [5.983, 6.189, 9.355], [5.727, 4.44, 7.511], [6.59, 7.355, 14.837], [9.86, 3.636, 6.111], [4.069, 10.345, 7.849], [7.589, 8.133, 10.748], [9.265, 10.297, 13.657], [6.849, 3.794, 9.844], [5.862, 8.715, 15.335], [3.89, 1.062, 5.507], [5.192, 7.603, 6.295], [2.169, 6.739, 13.724], [1.309, 5.607, 13.013], [3.302, 5.61, 9.3], [1.643, 5.891, 9.394], [2.062, 2.992, 5.86], [9.553, 6.292, 6.269], [6.739, 4.906, 8.668], [4.602, 10.347, 6.304], [10.162, 10.208, 6.737], [0.714, 2.523, 8.047], [4.682, 3.587, 5.423], [3.867, 2.398, 7.766], [9.06, 6.694, 12.383], [9.958, 9.778, 15.037], [0.279, 1.008, 5.939], [8.778, 2.08, 9.409], [8.574, 8.714, 9.587], [3.622, 2.554, 6.146], [1.012, 4.59, 10.07], [8.815, 4.017, 18.707], [7.915, 7.767, 12.325], [6.201, 0.14, 6.472], [4.479, 6.776, 9.139], [8.412, 2.506, 14.938], [0.64, 1.237, 10.419], [4.22, 1.172, 8.791], [1.506, 7.151, 10.407], [7.399, 4.626, 5.535], [4.439, 8.884, 5.597], [8.222, 4.952, 7.982], [5.248, 6.187, 5.5], [1.908, 9.521, 11.199], [1.017, 6.368, 7.976], [5.783, 4.693, 5.918], [9.318, 7.638, 8.604], [9.213, 3.727, 14.287], [0.986, 9.169, 15.327], [3.068, 7.527, 12.57], [2.646, 8.062, 11.11], [0.004, 0.121, 12.675], [8.778, 4.847, 6.435], [7.049, 1.706, 11.448], [7.301, 9.563, 6.974], [8.658, 9.953, 6.196], [2.093, 10.337, 15.187], [6.576, 7.336, 13.172], [10.303, 7.266, 7.36], [3.504, 1.197, 10.187], [10.142, 0.188, 8.291], [4.367, 7.405, 7.665], [7.142, 2.16, 9.915], [7.586, 9.566, 8.577], [0.325, 8.695, 6.706], [10.347, 1.604, 9.058], [0.586, 2.57, 6.432], [5.896, 1.449, 9.094], [6.732, 8.081, 6.572], [9.749, 9.455, 10.469], [4.016, 7.948, 10.201], [8.774, 9.442, 22.563], [5.275, 6.72, 22.762], [1.775, 8.194, 24.148], [7.018, 5.484, 20.797], [3.516, 1.798, 24.572], [0.021, 0.357, 23.042], [5.268, 4.19, 22.565], [0.021, 5.606, 23.049], [2.938, 8.157, 19.654], [5.277, 8.193, 24.152], [4.902, 0.899, 15.277], [3.468, 3.219, 19.843], [7.022, 0.356, 23.049], [3.547, 5.586, 20.945], [7.02, 1.795, 24.577], [6.875, 0.146, 20.856], [0.025, 9.489, 24.515], [1.772, 6.719, 22.76], [6.325, 2.885, 20.307], [8.193, 3.639, 20.529], [1.771, 1.47, 22.756], [9.347, 0.156, 18.39], [8.769, 2.942, 24.153], [1.911, 9.69, 20.443], [3.9, 3.599, 16.24], [1.74, 5.424, 18.669], [5.459, 2.314, 16.463], [3.089, 6.078, 14.865], [1.769, 2.942, 24.149], [7.028, 9.489, 24.525], [0.841, 2.823, 19.656], [5.55, 9.659, 18.658], [3.524, 7.05, 24.572], [5.189, 5.181, 18.341], [1.83, 0.143, 18.72], [5.585, 1.029, 19.467], [1.583, 7.338, 18.309], [1.76, 4.462, 20.381], [0.021, 1.795, 24.573], [3.522, 5.606, 23.047], [8.774, 6.72, 22.761], [9.767, 2.154, 18.234], [4.209, 5.605, 16.492], [8.771, 1.473, 22.76], [9.354, 6.855, 19.882], [10.39, 5.351, 20.904], [3.527, 9.492, 24.523], [0.026, 7.047, 24.576], [8.845, 1.853, 20.124], [8.817, 10.258, 20.265], [5.28, 9.44, 22.567], [5.272, 1.469, 22.763], [4.158, 1.342, 17.888], [8.776, 8.193, 24.15], [7.022, 5.605, 23.05], [9.719, 6.713, 18.018], [3.679, 0.172, 20.835], [3.522, 0.356, 23.046], [7.012, 4.238, 24.526], [1.778, 9.441, 22.562], [0.13, 0.101, 20.999], [5.269, 2.944, 24.151], [8.018, 8.344, 19.801], [0.391, 8.097, 19.947], [5.074, 4.485, 20.167], [8.763, 4.192, 22.568], [7.026, 7.046, 24.577], [1.769, 4.191, 22.566], [2.358, 1.99, 18.53], [0.014, 4.238, 24.522], [3.518, 4.241, 24.523], [3.363, 7.243, 17.275], [2.162, 2.282, 14.688], [4.072, 9.519, 16.693], [1.235, 7.95, 14.312], [8.614, 8.849, 17.031], [0.916, 8.587, 16.83], [8.097, 7.235, 15.386], [8.364, 1.106, 14.046], [9.034, 2.266, 16.393], [8.451, 5.136, 16.44], [6.65, 1.671, 17.933], [1.261, 2.895, 12.679], [3.984, 2.226, 13.003], [2.901, 3.252, 11.14], [5.383, 8.188, 20.41], [5.61, 0.656, 12.946], [6.868, 2.968, 15.175], [9.958, 4.551, 12.142], [5.869, 6.04, 15.539], [1.099, 2.354, 17.08]]}, "structure_after_r2SCAN": {"cell_angstrom": [10.5, 10.5, 30.0], "elements": "O Si O O Si O O O Si O O O Si Si O O Si O O Si Si Si O O O O O O O Si Si O O Si O Si Si O Si O O O O O O O Si O O Si O Si O Si O Si O O O Si O O O Si O O Si Si O O O O O O Hf O O Hf O Hf O Hf O O Hf O O O O O O Hf O O Hf Hf O O Hf O Hf O O O O O O Hf Hf Hf O Hf O Hf Hf O Hf O O O O Hf O O O Hf Hf O O Hf O O O Hf O O Hf O O O Hf O O O Ac Ac O Sr O O O O Sr O O O Ac Ac Ac O Ac O O", "tags": "1110100111100111100000000110110111001101000010001111101001101001000010112221222212112121221121211111221121111122211211221122122112221211122212211111111111111111111", "positions_angstrom": [[8.271, 9.256, 13.0], [0.502, 10.248, 11.098], [5.989, 6.192, 9.35], [5.727, 4.44, 7.511], [6.728, 7.215, 14.881], [9.86, 3.636, 6.111], [4.069, 10.345, 7.849], [7.61, 8.106, 10.759], [9.427, 10.162, 13.646], [6.844, 3.79, 9.836], [5.939, 8.483, 15.507], [3.89, 1.062, 5.507], [5.192, 7.603, 6.295], [2.356, 6.582, 13.625], [1.649, 5.442, 12.775], [3.316, 5.605, 9.271], [1.657, 5.864, 9.381], [2.062, 2.992, 5.86], [9.553, 6.292, 6.269], [6.739, 4.906, 8.668], [4.602, 10.347, 6.304], [10.162, 10.208, 6.737], [0.714, 2.523, 8.047], [4.682, 3.587, 5.423], [3.867, 2.398, 7.766], [9.189, 6.715, 12.348], [10.08, 9.517, 14.986], [0.279, 1.008, 5.939], [8.777, 2.1, 9.326], [8.573, 8.709, 9.59], [3.622, 2.554, 6.146], [1.026, 4.551, 10.017], [8.886, 4.053, 18.709], [7.991, 7.732, 12.328], [6.201, 0.14, 6.472], [4.479, 6.776, 9.139], [8.392, 2.45, 14.873], [0.596, 1.244, 10.432], [4.22, 1.172, 8.791], [1.536, 7.12, 10.403], [7.399, 4.626, 5.535], [4.439, 8.884, 5.597], [8.222, 4.952, 7.982], [5.248, 6.187, 5.5], [1.947, 9.535, 11.021], [1.017, 6.368, 7.976], [5.783, 4.693, 5.918], [9.318, 7.638, 8.604], [9.009, 3.755, 14.205], [1.081, 8.863, 15.291], [3.047, 7.677, 12.588], [2.655, 8.073, 11.074], [0.17, -0.036, 12.674], [8.778, 4.847, 6.435], [7.174, 1.7, 11.415], [7.301, 9.563, 6.974], [8.658, 9.953, 6.196], [2.22, 9.964, 15.05], [6.689, 7.264, 13.216], [10.303, 7.266, 7.36], [3.476, 1.262, 10.16], [10.142, 0.188, 8.291], [4.367, 7.405, 7.665], [7.164, 2.156, 9.884], [7.586, 9.566, 8.577], [0.325, 8.695, 6.706], [10.347, 1.604, 9.058], [0.586, 2.57, 6.432], [5.906, 1.448, 9.085], [6.732, 8.081, 6.572], [9.746, 9.455, 10.462], [4.046, 7.928, 10.211], [8.807, 9.372, 22.554], [5.308, 6.649, 22.753], [1.808, 8.123, 24.139], [7.021, 5.453, 20.807], [3.55, 1.727, 24.563], [0.054, 0.286, 23.033], [5.301, 4.119, 22.557], [0.054, 5.535, 23.04], [3.074, 8.225, 19.391], [5.31, 8.122, 24.144], [4.752, 0.74, 15.368], [3.498, 3.175, 19.811], [7.056, 0.285, 23.04], [3.567, 5.54, 20.939], [7.053, 1.724, 24.568], [6.923, 0.105, 20.87], [0.058, 9.418, 24.506], [1.806, 6.648, 22.751], [6.359, 2.868, 20.282], [8.227, 3.653, 20.498], [1.804, 1.399, 22.747], [9.37, 0.171, 18.341], [8.802, 2.871, 24.144], [1.975, 9.64, 20.371], [3.915, 3.479, 16.317], [1.759, 5.292, 18.677], [5.452, 2.165, 16.453], [3.438, 5.919, 14.616], [1.802, 2.87, 24.14], [7.061, 9.418, 24.516], [0.876, 2.763, 19.598], [5.712, 9.646, 18.662], [3.557, 6.979, 24.563], [5.214, 5.169, 18.324], [1.856, 0.203, 18.731], [5.633, 1.008, 19.459], [1.672, 7.198, 18.25], [1.795, 4.367, 20.382], [0.054, 1.724, 24.564], [3.555, 5.535, 23.038], [8.806, 6.649, 22.752], [9.772, 2.16, 18.185], [4.349, 5.469, 16.354], [8.804, 1.402, 22.751], [9.494, 6.82, 19.859], [10.419, 5.273, 20.911], [3.56, 9.421, 24.515], [0.059, 6.976, 24.567], [8.878, 1.86, 20.109], [8.856, 10.284, 20.228], [5.313, 9.369, 22.558], [5.306, 1.398, 22.754], [4.204, 1.261, 17.946], [8.808, 8.122, 24.141], [7.055, 5.534, 23.041], [9.873, 6.687, 18.001], [3.73, 0.066, 20.853], [3.555, 0.285, 23.037], [7.045, 4.167, 24.518], [1.812, 9.37, 22.554], [0.167, 0.015, 20.977], [5.302, 2.873, 24.143], [8.182, 8.323, 19.757], [0.588, 7.954, 19.978], [5.09, 4.452, 20.123], [8.796, 4.121, 22.56], [7.059, 6.975, 24.569], [1.802, 4.12, 22.557], [2.388, 2.03, 18.408], [0.047, 4.167, 24.514], [3.55, 4.17, 24.515], [3.317, 6.99, 17.081], [2.245, 1.944, 14.597], [4.071, 9.361, 16.8], [1.268, 7.487, 14.471], [8.691, 8.806, 17.026], [0.999, 8.518, 16.868], [8.255, 7.187, 15.384], [8.672, 1.023, 14.097], [8.906, 2.447, 16.398], [8.714, 5.112, 16.391], [6.692, 1.683, 17.927], [1.256, 2.788, 12.709], [4.066, 2.158, 13.031], [2.991, 3.33, 11.244], [5.503, 8.156, 20.4], [5.862, 0.721, 13.1], [6.758, 2.476, 14.897], [10.052, 4.509, 12.112], [6.121, 5.806, 15.53], [1.041, 2.286, 17.001]]}, "run_times": ["melt and quench of 2 cells with the learned potential PET-MAD, 64 runs (163 atoms): 2,123 to 6,211 s each on 4 vCPUs (AMD EPYC, Intel Xeon).", "r²SCAN relaxation, 128 runs (163 atoms): 343 to 2,501 s each on 16 vCPUs (AMD EPYC, Intel Xeon).", "HSE06 single point, 4 runs (163 atoms): 776 to 2,224 s each on 16 vCPUs (AMD EPYC, Intel Xeon)."]}